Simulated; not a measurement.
{"material": "amorphous Al₀.₇P₀.₃O₁.₈ on InAs", "family": "amorphous insulators on silicon, germanium and other cubic channels", "design": {"channel": "InAs", "host": "Al", "guest": "P", "share": 0.3, "nitrogen": 0}, "what": "one periodic stack of amorphous Al₀.₇P₀.₃O₁.₈ and InAs(001), with two interfaces", "formula": "Al45In48As40O127P19", "method": "A stack is periodic, with two abrupt interfaces on InAs(001), and has no native oxide, interlayer, hydrogen or fixed charge. Both of the channel's faces end in In. The insulator has just enough extra anions to take the electrons of the faces' cut bonds. The insulator was melted and quenched between the faces by the learned potential PET-MAD, with every mass set to 25 u, under restraints that keep the channel whole, its back bonds free of anions, the anions apart and the film unpolarised. Then r²SCAN relaxed it for up to about eight steps at one k-point, with the channel's inner planes held, and lined up the two sides by the potentials at their atoms. The insulator's edges are medians over 6 cells of the glass alone, which PET-MAD quenched and r²SCAN relaxed. They are from PBE0 with 1/ε∞ of exact exchange, in one snapshot of PET-MAD's zero-point and 300 K vibrations. The channel's edges are HSE06's at r²SCAN's lattice, with the valence edge raised as spin–orbit coupling raises r²SCAN's. The code is our DFT code, but for the channel's lattice and spin–orbit shift and the glass's ε∞, which are VASP's.", "check_against_measurements": {"summary": "This method failed its check, against internal photoemission from one group on 12 channels and photoemission from seven groups on silicon. Between channels, a change in the insulator's conduction edge over the channel's valence edge was 0.68 eV off (root mean square), where 0.5 was allowed and predicting no change gives 0.70. A change of insulator was 0.69 eV off for electrons, against 0.64, and 0.87 for holes, against 0.92. Without silica, both were about twice as far off as predicting no change. Against internal photoemission, the conduction edges of insulators other than silica lay 0.5 eV too low on silicon, on average, and 0.5 eV too high on germanium. Barriers for holes were 0.7 eV too high on average, and Al₂O₃'s and HfO₂'s on silicon 0.9 to 2.3 eV too high. Nine of the alloy channels weren't compared, SiGe among them. The channel's gap, which the barrier for electrons subtracts, is unchecked, as are the density, the permittivity and the bonds.", "properties": {}}, "caveats": ["The potential feels no long-range field, and it sets where the ions near the interface end up, and so the interface's dipole. Melting eight pairs again in r²SCAN moved their mean barriers by up to 0.7 eV, and the standard errors leave that out.", "A stack has a gap if r²SCAN gives it over 0.3 eV at its one k-point. The others are averaged in, and the mean is unsound if they are the majority.", "By our own rule, a cell is partly crystallised if its cations' strongest Bragg peak is over half a perfect crystal's. Glassy ones have 0.15 to 0.4 of it, and some lie between.", "The hybrid's gaps of these glasses can miss those of real films by about 2 eV either way. Silica's is 9.9 eV against a measured 8.9 (Afanas'ev and Stesmans, 2000)."], "against_photoemission": "This very pair wasn't compared. In the check's Al₂O₃ on InAs, the insulator's conduction edge over the channel's valence edge is 0.26 eV above one group's measured value, and the barrier for holes is 0.80 eV above what follows from that group's gap of the insulator. This design may miss by another amount.", "this_stack": {"electron_barrier_ev": 4.815, "hole_barrier_ev": 3.543, "r2scan_gap_at_one_k_point_ev": 1.209}, "mean_of_all_stacks": {"electron_barrier_ev": 4.582, "hole_barrier_ev": 3.776, "percent_with_a_gap": 80.0}, "partly_crystallised": false, "strongest_bragg_peak_of_the_cations": 0.179, "mean_atom_of_the_channel_faces": {"bonds_to_insulator_anions": 2.375, "bonds_to_insulator_cations": 0.25, "bonds_along_the_face": 0.0, "share_with_under_four_bonds": 0.0}, "largest_force_left_ev_angstrom": 0.113, "quench_ps": 13.8, "structure_from_learned_potential": {"lattice_angstrom": [[12.219, 0.0, 0.0], [0.0, 12.219, 0.0], [0.0, 0.0, 34.62]], "sites_fractional": [["In", 0.9845, 0.0247, 0.4309], ["In", 0.1716, 0.2298, 0.4605], ["In", 0.0008, 0.5126, 0.4212], ["In", 0.2412, 0.8304, 0.4441], ["In", 0.4798, 0.0037, 0.4367], ["In", 0.7312, 0.2396, 0.4476], ["In", 0.4728, 0.5183, 0.4386], ["In", 0.7645, 0.7765, 0.4409], ["As", 0.1342, 0.363, 0.3984], ["As", 0.3587, 0.1431, 0.3993], ["As", 0.1106, 0.8923, 0.3906], ["As", 0.3518, 0.653, 0.4001], ["As", 0.6142, 0.3812, 0.401], ["As", 0.8522, 0.1442, 0.3922], ["As", 0.6177, 0.8761, 0.3986], ["As", 0.8565, 0.6367, 0.39], ["In", 0.0015, 0.2526, 0.3518], ["In", 0.258, 0.01, 0.3521], ["In", 1.0, 0.7489, 0.3505], ["In", 0.255, 0.5046, 0.3541], ["In", 0.497, 0.2489, 0.3547], ["In", 0.7449, 0.998, 0.3519], ["In", 0.4947, 0.7448, 0.3533], ["In", 0.7385, 0.4916, 0.3521], ["As", 0.125, 0.125, 0.3088], ["As", 0.375, 0.375, 0.3088], ["As", 0.125, 0.625, 0.3088], ["As", 0.375, 0.875, 0.3088], ["As", 0.625, 0.125, 0.3088], ["As", 0.875, 0.375, 0.3088], ["As", 0.625, 0.625, 0.3088], ["As", 0.875, 0.875, 0.3088], ["In", 0.0, 0.0, 0.2647], ["In", 0.25, 0.25, 0.2647], ["In", 0.0, 0.5, 0.2647], ["In", 0.25, 0.75, 0.2647], ["In", 0.5, 0.0, 0.2647], ["In", 0.75, 0.25, 0.2647], ["In", 0.5, 0.5, 0.2647], ["In", 0.75, 0.75, 0.2647], ["As", 0.125, 0.375, 0.2206], ["As", 0.375, 0.125, 0.2206], ["As", 0.125, 0.875, 0.2206], ["As", 0.375, 0.625, 0.2206], ["As", 0.625, 0.375, 0.2206], ["As", 0.875, 0.125, 0.2206], ["As", 0.625, 0.875, 0.2206], ["As", 0.875, 0.625, 0.2206], ["In", 0.0, 0.25, 0.1765], ["In", 0.25, 0.0, 0.1765], ["In", 0.0, 0.75, 0.1765], ["In", 0.25, 0.5, 0.1765], ["In", 0.5, 0.25, 0.1765], ["In", 0.75, 0.0, 0.1765], ["In", 0.5, 0.75, 0.1765], ["In", 0.75, 0.5, 0.1765], ["As", 0.125, 0.125, 0.1324], ["As", 0.375, 0.375, 0.1324], ["As", 0.125, 0.625, 0.1324], ["As", 0.375, 0.875, 0.1324], ["As", 0.625, 0.125, 0.1324], ["As", 0.875, 0.375, 0.1324], ["As", 0.625, 0.625, 0.1324], ["As", 0.875, 0.875, 0.1324], ["In", 0.9977, 0.0011, 0.0888], ["In", 0.2603, 0.2413, 0.0889], ["In", 0.0092, 0.4908, 0.0906], ["In", 0.2458, 0.7601, 0.0899], ["In", 0.5067, 0.9911, 0.0858], ["In", 0.7499, 0.2485, 0.0897], ["In", 0.4996, 0.5044, 0.088], ["In", 0.7363, 0.7603, 0.0879], ["As", 0.1297, 0.3648, 0.0453], ["As", 0.4096, 0.1458, 0.0458], ["As", 0.1422, 0.902, 0.0436], ["As", 0.386, 0.6524, 0.0487], ["As", 0.6322, 0.3779, 0.0458], ["As", 0.8836, 0.1359, 0.0451], ["As", 0.6406, 0.8844, 0.0352], ["As", 0.8831, 0.6299, 0.0514], ["In", 0.0279, 0.2338, 0.9939], ["In", 0.2774, 0.0422, 0.0013], ["In", 0.0212, 0.7494, 0.0152], ["In", 0.2602, 0.5097, 0.018], ["In", 0.5357, 0.2843, 0.9853], ["In", 0.7579, 0.0902, 0.9855], ["In", 0.5155, 0.7485, 0.9928], ["In", 0.8028, 0.4701, 0.0128], ["O", 0.3666, 0.2725, 0.6529], ["Al", 0.9508, 0.9603, 0.7454], ["Al", 0.3761, 0.7556, 0.7411], ["O", 0.4722, 0.2838, 0.7955], ["O", 0.6434, 0.1336, 0.5574], ["O", 0.928, 0.1135, 0.9585], ["O", 0.0574, 0.3836, 0.5905], ["Al", 0.2936, 0.2083, 0.9342], ["O", 0.1663, 0.219, 0.657], ["Al", 0.4632, 0.1456, 0.7937], ["O", 0.2536, 0.7442, 0.765], ["P", 0.9121, 0.0419, 0.6515], ["Al", 0.7208, 0.8858, 0.9269], ["Al", 0.89, 0.3713, 0.7158], ["O", 0.9037, 0.1634, 0.648], ["Al", 0.0834, 0.5857, 0.8726], ["Al", 0.1945, 0.4267, 0.5865], ["O", 0.1928, 0.1708, 0.9721], ["O", 0.529, 0.5366, 0.724], ["O", 0.1047, 0.081, 0.4634], ["Al", 0.7074, 0.0271, 0.7853], ["O", 0.9674, 0.9169, 0.8589], ["P", 0.2492, 0.8235, 0.6203], ["O", 0.6428, 0.8712, 0.8845], ["Al", 0.3438, 0.8502, 0.9288], ["Al", 0.5724, 0.7437, 0.8972], ["O", 0.6936, 0.9791, 0.7344], ["O", 0.6165, 0.2808, 0.4905], ["O", 0.4054, 0.0932, 0.7496], ["O", 0.9901, 0.4845, 0.8897], ["O", 0.9263, 0.979, 0.6141], ["O", 0.9085, 0.3009, 0.762], ["Al", 0.1531, 0.674, 0.59], ["O", 0.6894, 0.8324, 0.684], ["O", 0.7667, 0.1556, 0.7715], ["O", 0.0375, 0.7521, 0.955], ["O", 0.3941, 0.4326, 0.99], ["P", 0.7797, 0.9756, 0.4942], ["O", 0.0669, 0.3376, 0.4936], ["O", 0.2523, 0.9745, 0.7769], ["O", 0.2475, 0.0333, 0.7083], ["O", 0.5247, 0.5142, 0.8072], ["Al", 0.5627, 0.5924, 0.768], ["P", 0.7565, 0.9217, 0.7025], ["O", 0.4912, 0.7208, 0.7715], ["O", 0.7864, 0.3306, 0.6866], ["Al", 0.35, 0.0512, 0.5057], ["Al", 0.9012, 0.5922, 0.5102], ["O", 0.7083, 0.8734, 0.5035], ["Al", 0.3298, 0.4039, 0.6689], ["O", 0.4724, 0.9128, 0.8365], ["O", 0.7433, 0.0197, 0.839], ["Al", 0.1356, 0.9584, 0.6901], ["P", 0.2745, 0.2018, 0.6349], ["O", 0.9154, 0.4736, 0.4782], ["O", 0.2152, 0.4307, 0.6384], ["Al", 0.3266, 0.2435, 0.5471], ["O", 0.5079, 0.0462, 0.8891], ["O", 0.8671, 0.9419, 0.7883], ["P", 0.8754, 0.4562, 0.8751], ["Al", 0.8046, 0.8083, 0.796], ["P", 0.1333, 0.6447, 0.4861], ["O", 0.8743, 0.2716, 0.4793], ["Al", 0.214, 0.34, 0.7582], ["Al", 0.791, 0.3442, 0.9453], ["Al", 0.7985, 0.2644, 0.643], ["O", 0.8966, 0.347, 0.981], ["Al", 0.1295, 0.3547, 0.672], ["O", 0.3981, 0.6768, 0.7], ["O", 0.877, 0.4296, 0.8317], ["O", 0.9036, 0.0943, 0.8879], ["Al", 0.1784, 0.4939, 0.8106], ["Al", 0.4992, 0.0461, 0.9398], ["O", 0.1511, 0.6055, 0.9199], ["O", 0.3607, 0.8798, 0.6144], ["O", 0.5116, 0.7055, 0.8502], ["P", 0.6419, 0.0945, 0.5993], ["O", 0.8656, 0.8768, 0.7168], ["O", 0.7041, 0.5893, 0.7745], ["Al", 0.1729, 0.0131, 0.8877], ["O", 0.8323, 0.81, 0.5673], ["O", 0.0633, 0.8156, 0.8071], ["O", 0.7145, 0.9925, 0.5996], ["O", 0.2558, 0.2398, 0.5929], ["P", 0.8889, 0.1793, 0.7732], ["Al", 0.5662, 0.1684, 0.518], ["O", 0.8022, 0.5561, 0.8831], ["O", 0.9315, 0.1525, 0.8138], ["O", 0.8583, 0.9302, 0.4615], ["O", 0.6141, 0.6942, 0.5408], ["O", 0.7969, 0.01, 0.6716], ["O", 0.5276, 0.0596, 0.6124], ["Al", 0.5214, 0.3751, 0.5119], ["O", 0.815, 0.6904, 0.4877], ["O", 0.0623, 0.9979, 0.922], ["O", 0.4375, 0.1747, 0.9534], ["O", 0.4698, 0.7792, 0.9317], ["O", 0.1519, 0.6282, 0.9919], ["O", 0.8623, 0.3429, 0.6065], ["O", 0.6998, 0.7379, 0.9349], ["O", 0.0401, 0.6267, 0.5153], ["O", 0.8312, 0.3552, 0.8969], ["Al", 0.1636, 0.8477, 0.7737], ["Al", 0.8882, 0.0328, 0.8406], ["O", 0.0184, 0.6619, 0.6003], ["O", 0.22, 0.5542, 0.4884], ["P", 0.4833, 0.5923, 0.6872], ["O", 0.4187, 0.4513, 0.8609], ["P", 0.9459, 0.3581, 0.497], ["O", 0.7674, 0.6142, 0.7061], ["O", 0.3598, 0.0629, 0.5557], ["Al", 0.4261, 0.405, 0.8109], ["O", 0.6855, 0.1859, 0.6254], ["O", 0.8829, 0.5051, 0.7515], ["Al", 0.7178, 0.5914, 0.9229], ["P", 0.545, 0.6072, 0.5206], ["O", 0.2434, 0.77, 0.9507], ["O", 0.2536, 0.701, 0.6298], ["O", 0.6983, 0.239, 0.9612], ["Al", 0.9684, 0.4623, 0.7939], ["Al", 0.2237, 0.1033, 0.807], ["P", 0.9413, 0.0335, 0.9236], ["O", 0.2821, 0.1821, 0.5027], ["O", 0.0973, 0.4085, 0.7792], ["O", 0.21, 0.2103, 0.776], ["Al", 0.3826, 0.0102, 0.8645], ["O", 0.2975, 0.4359, 0.7889], ["O", 0.1872, 0.8813, 0.6535], ["P", 0.8023, 0.6076, 0.7476], ["O", 0.3399, 0.9439, 0.471], ["O", 0.795, 0.6824, 0.6309], ["O", 0.4698, 0.2649, 0.5402], ["O", 0.1859, 0.7564, 0.4939], ["O", 0.4892, 0.0761, 0.4916], ["O", 0.2842, 0.3852, 0.5475], ["O", 0.6404, 0.9963, 0.9521], ["O", 0.4243, 0.6115, 0.5338], ["O", 0.975, 0.2029, 0.5671], ["Al", 0.7098, 0.6939, 0.6675], ["Al", 0.8826, 0.6842, 0.5933], ["P", 0.956, 0.3169, 0.5784], ["O", 0.1822, 0.8215, 0.5825], ["O", 0.5779, 0.0665, 0.8046], ["O", 0.0857, 0.645, 0.4449], ["O", 0.5323, 0.5841, 0.9752], ["O", 0.3581, 0.1041, 0.8268], ["Al", 0.3067, 0.4545, 0.894], ["O", 0.8292, 0.6131, 0.5522], ["Al", 0.6022, 0.9868, 0.8517], ["O", 0.6662, 0.8426, 0.8005], ["O", 0.4291, 0.5014, 0.664], ["P", 0.9911, 0.8023, 0.8434], ["O", 0.2104, 0.5108, 0.8601], ["O", 0.5569, 0.6267, 0.4764], ["Al", 0.3939, 0.0149, 0.6015], ["O", 0.4107, 0.4359, 0.4873], ["O", 0.2819, 0.1017, 0.9007], ["O", 0.9138, 0.3868, 0.5397], ["O", 0.5743, 0.6446, 0.6641], ["O", 0.2169, 0.5615, 0.5673], ["O", 0.5937, 0.592, 0.8976], ["O", 0.8566, 0.9394, 0.934], ["Al", 0.7506, 0.7385, 0.5323], ["O", 0.2403, 0.3759, 0.7092], ["O", 0.0064, 0.0117, 0.6782], ["P", 0.4597, 0.4945, 0.9573], ["O", 0.3755, 0.5427, 0.9288], ["O", 0.0522, 0.5649, 0.8193], ["O", 0.5894, 0.4907, 0.5304], ["O", 0.012, 0.3868, 0.6935], ["P", 0.1462, 0.6894, 0.9517], ["O", 0.8784, 0.752, 0.8347], ["O", 0.713, 0.073, 0.4788], ["O", 0.7489, 0.4854, 0.9554], ["O", 0.2733, 0.3376, 0.9176], ["P", 0.3281, 0.0017, 0.7397], ["Al", 0.3131, 0.5153, 0.5253], ["Al", 0.8341, 0.949, 0.5763], ["O", 0.2871, 0.9078, 0.8864], ["O", 0.5312, 0.4037, 0.9405], ["Al", 0.5305, 0.8018, 0.8124], ["O", 0.39, 0.8966, 0.7304], ["O", 0.0828, 0.9043, 0.7356], ["O", 0.9506, 0.1051, 0.7442], ["O", 0.051, 0.7299, 0.8723], ["O", 0.8582, 0.7098, 0.7625], ["Al", 0.5158, 0.5602, 0.8563], ["O", 0.1398, 0.0471, 0.8412], ["O", 0.3086, 0.0831, 0.6348], ["O", 0.846, 0.0085, 0.5298], ["O", 0.3879, 0.9606, 0.9597]]}, "structure_after_r2scan": {"lattice_angstrom": [[12.219, 0.0, 0.0], [0.0, 12.219, 0.0], [0.0, 0.0, 34.62]], "sites_fractional": [["In", 0.9778, 0.0173, 0.4336], ["In", 0.1767, 0.2194, 0.4613], ["In", 0.9983, 0.5038, 0.4221], ["In", 0.2438, 0.8129, 0.4423], ["In", 0.4775, 0.9941, 0.4353], ["In", 0.7324, 0.2473, 0.4429], ["In", 0.4701, 0.5096, 0.44], ["In", 0.7594, 0.7651, 0.4446], ["As", 0.1321, 0.3556, 0.3991], ["As", 0.3587, 0.1408, 0.4001], ["As", 0.1076, 0.888, 0.3922], ["As", 0.3519, 0.645, 0.3999], ["As", 0.6122, 0.3834, 0.3992], ["As", 0.8487, 0.1345, 0.3921], ["As", 0.6172, 0.8665, 0.3996], ["As", 0.8569, 0.6331, 0.3919], ["In", 0.9976, 0.2479, 0.3526], ["In", 0.2543, 0.0074, 0.3535], ["In", 0.9985, 0.7469, 0.3514], ["In", 0.2492, 0.4993, 0.3546], ["In", 0.4949, 0.2461, 0.3546], ["In", 0.7393, 0.9908, 0.3521], ["In", 0.4928, 0.7413, 0.3534], ["In", 0.7398, 0.493, 0.3519], ["As", 0.125, 0.125, 0.3088], ["As", 0.375, 0.375, 0.3088], ["As", 0.125, 0.625, 0.3088], ["As", 0.375, 0.875, 0.3088], ["As", 0.625, 0.125, 0.3088], ["As", 0.875, 0.375, 0.3088], ["As", 0.625, 0.625, 0.3088], ["As", 0.875, 0.875, 0.3088], ["In", 0.0, 0.0, 0.2647], ["In", 0.25, 0.25, 0.2647], ["In", 0.0, 0.5, 0.2647], ["In", 0.25, 0.75, 0.2647], ["In", 0.5, 0.0, 0.2647], ["In", 0.75, 0.25, 0.2647], ["In", 0.5, 0.5, 0.2647], ["In", 0.75, 0.75, 0.2647], ["As", 0.125, 0.375, 0.2206], ["As", 0.375, 0.125, 0.2206], ["As", 0.125, 0.875, 0.2206], ["As", 0.375, 0.625, 0.2206], ["As", 0.625, 0.375, 0.2206], ["As", 0.875, 0.125, 0.2206], ["As", 0.625, 0.875, 0.2206], ["As", 0.875, 0.625, 0.2206], ["In", 0.0, 0.25, 0.1765], ["In", 0.25, 0.0, 0.1765], ["In", 0.0, 0.75, 0.1765], ["In", 0.25, 0.5, 0.1765], ["In", 0.5, 0.25, 0.1765], ["In", 0.75, 0.0, 0.1765], ["In", 0.5, 0.75, 0.1765], ["In", 0.75, 0.5, 0.1765], ["As", 0.125, 0.125, 0.1324], ["As", 0.375, 0.375, 0.1324], ["As", 0.125, 0.625, 0.1324], ["As", 0.375, 0.875, 0.1324], ["As", 0.625, 0.125, 0.1324], ["As", 0.875, 0.375, 0.1324], ["As", 0.625, 0.625, 0.1324], ["As", 0.875, 0.875, 0.1324], ["In", 0.0016, 0.9972, 0.0887], ["In", 0.2619, 0.2393, 0.0884], ["In", 0.0104, 0.4894, 0.09], ["In", 0.2497, 0.7554, 0.0894], ["In", 0.5093, 0.9889, 0.0856], ["In", 0.7532, 0.2448, 0.0896], ["In", 0.5043, 0.4994, 0.0878], ["In", 0.7403, 0.757, 0.0874], ["As", 0.1266, 0.3558, 0.0445], ["As", 0.4099, 0.1407, 0.0446], ["As", 0.1427, 0.8939, 0.0425], ["As", 0.3884, 0.6445, 0.0479], ["As", 0.6329, 0.3686, 0.0446], ["As", 0.8847, 0.1282, 0.0452], ["As", 0.6399, 0.8778, 0.0343], ["As", 0.8811, 0.6218, 0.0488], ["In", 0.0307, 0.2167, 0.9926], ["In", 0.2813, 0.0264, 0.0007], ["In", 0.0213, 0.7412, 0.0139], ["In", 0.2616, 0.4987, 0.0186], ["In", 0.5376, 0.2646, 0.985], ["In", 0.7585, 0.0711, 0.9862], ["In", 0.5186, 0.7333, 0.9919], ["In", 0.8081, 0.4537, 0.0118], ["O", 0.3662, 0.2471, 0.6545], ["Al", 0.9543, 0.9276, 0.746], ["Al", 0.3779, 0.7276, 0.742], ["O", 0.477, 0.2561, 0.7953], ["O", 0.6488, 0.1176, 0.5586], ["O", 0.9314, 0.0844, 0.9608], ["O", 0.0602, 0.3576, 0.587], ["Al", 0.2967, 0.1885, 0.9334], ["O", 0.1646, 0.1961, 0.6568], ["Al", 0.4682, 0.1176, 0.7925], ["O", 0.256, 0.7171, 0.7662], ["P", 0.9145, 0.0214, 0.6531], ["Al", 0.722, 0.8644, 0.9264], ["Al", 0.891, 0.3458, 0.7166], ["O", 0.9052, 0.1431, 0.6508], ["Al", 0.0922, 0.5707, 0.8728], ["Al", 0.2006, 0.3919, 0.5864], ["O", 0.1955, 0.1537, 0.9715], ["O", 0.5316, 0.5085, 0.725], ["O", 0.1031, 0.0739, 0.463], ["Al", 0.7138, 0.9957, 0.7843], ["O", 0.9676, 0.8984, 0.858], ["P", 0.2509, 0.8005, 0.6182], ["O", 0.6442, 0.8465, 0.8839], ["Al", 0.3466, 0.8314, 0.9293], ["Al", 0.5734, 0.7203, 0.897], ["O", 0.6952, 0.9437, 0.734], ["O", 0.6214, 0.2598, 0.4871], ["O", 0.408, 0.0656, 0.7485], ["O", 0.9987, 0.469, 0.8898], ["O", 0.9269, 0.9609, 0.6153], ["O", 0.9116, 0.2692, 0.7607], ["Al", 0.1582, 0.6437, 0.5916], ["O", 0.6972, 0.8048, 0.6812], ["O", 0.7721, 0.1229, 0.7693], ["O", 0.0398, 0.7378, 0.9537], ["O", 0.3933, 0.42, 0.9904], ["P", 0.7751, 0.958, 0.498], ["O", 0.0701, 0.3245, 0.4943], ["O", 0.253, 0.9495, 0.776], ["O", 0.2515, 0.0035, 0.7069], ["O", 0.5278, 0.4876, 0.8082], ["Al", 0.5652, 0.5651, 0.7689], ["P", 0.7615, 0.8924, 0.7019], ["O", 0.493, 0.6931, 0.7721], ["O", 0.7863, 0.312, 0.6869], ["Al", 0.3524, 0.0337, 0.5048], ["Al", 0.9114, 0.581, 0.5113], ["O", 0.7075, 0.8519, 0.5059], ["Al", 0.3298, 0.3792, 0.6699], ["O", 0.4726, 0.8872, 0.8361], ["O", 0.7451, 0.9956, 0.8394], ["Al", 0.1374, 0.9309, 0.6889], ["P", 0.2736, 0.1803, 0.6353], ["O", 0.921, 0.4625, 0.4799], ["O", 0.2153, 0.4052, 0.639], ["Al", 0.3369, 0.2169, 0.5472], ["O", 0.5106, 0.0231, 0.8878], ["O", 0.8612, 0.9129, 0.7867], ["P", 0.8835, 0.441, 0.8757], ["Al", 0.8043, 0.7806, 0.7976], ["P", 0.1437, 0.6286, 0.4866], ["O", 0.8812, 0.2632, 0.4734], ["Al", 0.2157, 0.317, 0.7594], ["Al", 0.7934, 0.3257, 0.9446], ["Al", 0.8002, 0.2438, 0.6438], ["O", 0.901, 0.3299, 0.9796], ["Al", 0.1299, 0.3313, 0.6732], ["O", 0.3988, 0.6472, 0.7012], ["O", 0.8846, 0.4165, 0.8321], ["O", 0.9058, 0.0749, 0.8901], ["Al", 0.1858, 0.4737, 0.8113], ["Al", 0.5031, 0.0269, 0.9384], ["O", 0.1574, 0.5925, 0.9201], ["O", 0.3608, 0.8597, 0.6117], ["O", 0.508, 0.6796, 0.851], ["P", 0.6426, 0.0752, 0.5999], ["O", 0.8719, 0.8479, 0.7151], ["O", 0.7064, 0.5611, 0.7755], ["Al", 0.1763, 0.9919, 0.8878], ["O", 0.8336, 0.7863, 0.5711], ["O", 0.0604, 0.7991, 0.8054], ["O", 0.7111, 0.9699, 0.6006], ["O", 0.2593, 0.2252, 0.5935], ["P", 0.8933, 0.1495, 0.7729], ["Al", 0.5867, 0.1392, 0.5143], ["O", 0.8106, 0.5406, 0.8843], ["O", 0.9303, 0.1285, 0.8147], ["O", 0.8492, 0.9223, 0.4626], ["O", 0.6204, 0.6676, 0.5425], ["O", 0.7998, 0.9866, 0.6729], ["O", 0.526, 0.0431, 0.6114], ["Al", 0.5247, 0.3493, 0.5101], ["O", 0.824, 0.679, 0.4895], ["O", 0.0651, 0.9751, 0.9218], ["O", 0.4409, 0.1553, 0.9518], ["O", 0.4717, 0.7594, 0.9312], ["O", 0.1503, 0.6146, 0.9923], ["O", 0.8666, 0.3186, 0.6068], ["O", 0.7014, 0.7177, 0.9357], ["O", 0.0504, 0.6138, 0.5159], ["O", 0.839, 0.3388, 0.8967], ["Al", 0.1664, 0.8219, 0.7731], ["Al", 0.8871, 0.0148, 0.8431], ["O", 0.0234, 0.6365, 0.6021], ["O", 0.2286, 0.537, 0.4893], ["P", 0.4854, 0.5642, 0.6884], ["O", 0.4238, 0.4232, 0.8617], ["P", 0.9488, 0.3433, 0.4965], ["O", 0.769, 0.5882, 0.7074], ["O", 0.3587, 0.0496, 0.5553], ["Al", 0.4312, 0.3766, 0.8117], ["O", 0.6878, 0.1631, 0.627], ["O", 0.8869, 0.481, 0.7526], ["Al", 0.722, 0.573, 0.9231], ["P", 0.5508, 0.5832, 0.5213], ["O", 0.246, 0.7552, 0.9527], ["O", 0.2589, 0.68, 0.6304], ["O", 0.7019, 0.2205, 0.9613], ["Al", 0.9764, 0.4504, 0.7948], ["Al", 0.2268, 0.0787, 0.8064], ["P", 0.9439, 0.0091, 0.9246], ["O", 0.2863, 0.1643, 0.5017], ["O", 0.1014, 0.3886, 0.7805], ["O", 0.2116, 0.1866, 0.7761], ["Al", 0.3853, 0.9859, 0.8637], ["O", 0.3022, 0.4103, 0.7899], ["O", 0.1845, 0.8615, 0.6496], ["P", 0.8042, 0.5814, 0.7488], ["O", 0.3388, 0.931, 0.4683], ["O", 0.7969, 0.6436, 0.6315], ["O", 0.4791, 0.2383, 0.5378], ["O", 0.1975, 0.7399, 0.493], ["O", 0.4915, 0.0549, 0.491], ["O", 0.2926, 0.3592, 0.5464], ["O", 0.6439, 0.9775, 0.9503], ["O", 0.4308, 0.585, 0.5352], ["O", 0.9731, 0.1757, 0.5669], ["Al", 0.7126, 0.6637, 0.6678], ["Al", 0.8877, 0.6574, 0.5954], ["P", 0.9568, 0.2906, 0.5776], ["O", 0.1868, 0.7892, 0.5801], ["O", 0.5824, 0.0362, 0.8026], ["O", 0.0949, 0.6279, 0.4454], ["O", 0.5348, 0.5677, 0.9751], ["O", 0.3621, 0.0778, 0.8254], ["Al", 0.312, 0.4339, 0.8943], ["O", 0.837, 0.5916, 0.5529], ["Al", 0.6039, 0.9603, 0.8505], ["O", 0.6663, 0.8119, 0.8025], ["O", 0.432, 0.4736, 0.6649], ["P", 0.994, 0.7841, 0.843], ["O", 0.2175, 0.493, 0.8606], ["O", 0.5599, 0.6126, 0.4775], ["Al", 0.3938, 0.9961, 0.6005], ["O", 0.415, 0.4145, 0.4858], ["O", 0.2841, 0.0821, 0.9002], ["O", 0.9089, 0.3574, 0.5389], ["O", 0.5759, 0.618, 0.6655], ["O", 0.2217, 0.5314, 0.5688], ["O", 0.5997, 0.5697, 0.897], ["O", 0.8596, 0.914, 0.933], ["Al", 0.7556, 0.716, 0.5352], ["O", 0.2406, 0.3521, 0.7102], ["O", 0.0101, 0.9895, 0.6788], ["P", 0.4616, 0.4778, 0.9579], ["O", 0.3804, 0.5248, 0.928], ["O", 0.0623, 0.5502, 0.8193], ["O", 0.5961, 0.4657, 0.5275], ["O", 0.0127, 0.3633, 0.6944], ["P", 0.1486, 0.675, 0.9522], ["O", 0.8828, 0.7291, 0.8359], ["O", 0.7054, 0.0564, 0.4859], ["O", 0.7507, 0.4658, 0.955], ["O", 0.2753, 0.318, 0.9176], ["P", 0.3304, 0.9739, 0.7391], ["Al", 0.317, 0.492, 0.5271], ["Al", 0.8331, 0.9262, 0.5792], ["O", 0.2898, 0.8868, 0.8867], ["O", 0.5317, 0.3852, 0.9415], ["Al", 0.5296, 0.7744, 0.8131], ["O", 0.3915, 0.8678, 0.7304], ["O", 0.0866, 0.8733, 0.7341], ["O", 0.9609, 0.0723, 0.7465], ["O", 0.0601, 0.7155, 0.8712], ["O", 0.859, 0.6839, 0.7638], ["Al", 0.5178, 0.5348, 0.857], ["O", 0.1447, 0.023, 0.8411], ["O", 0.3051, 0.0614, 0.6333], ["O", 0.8466, 0.9845, 0.5327], ["O", 0.3925, 0.9423, 0.9596]]}, "definitions": "The barrier for holes is the channel's valence edge less the insulator's, and that for electrons is the insulator's conduction edge less the channel's. By our own rule, the glass's valence edge passes over one filled level for every 20 anions, which in oxides usually puts it 0.2 to 0.7 eV under the highest, and with nitrogen can put it further. Its conduction edge passes over up to as many empty levels that are spread over fewer than ten atoms.", "run_times": ["r²SCAN and HSE06 on the channel's crystal in our DFT code (8 atoms): 52 s on 16 vCPUs (AMD EPYC).", "melt, quench and vibrations of the glass with PET-MAD, 6 runs (112 atoms): 2,508 to 2,716 s each on 4 vCPUs (AMD EPYC).", "r²SCAN relaxation of the glass in our DFT code, 6 runs (112 atoms): 93 to 296 s each on 16 vCPUs (AMD EPYC, Intel Xeon).", "levels of the glass in our DFT code, once with HSE06 and twice with dielectric-dependent PBE0, 6 runs (112 atoms): 156 to 320 s each on 16 vCPUs (AMD EPYC).", "melt and quench of the insulator on the channel with PET-MAD, 10 runs (279 atoms): 1,210 to 2,333 s each on 16 vCPUs (AMD EPYC).", "r²SCAN relaxation of the stack in our DFT code, 10 runs (279 atoms): 258 to 650 s each on 16 vCPUs (AMD EPYC, Intel Xeon)."]}